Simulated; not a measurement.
{"material": "amorphous Ta₄₉Ti₃₄B₁₇", "nominal_atomic_percent": {"B": 17.0, "Ta": 49.0, "Ti": 34.0}, "how_its_cells_were_made": "The learned potential PET-MAD-S 1.6 cooled 6 melts of about 100 atoms (starting temperature 4500 K) at 120 K/ps, with its pressure corrected to DFT's, to 45% of their starting temperature, and then to 300 K in a few ps. VASP, in r²SCAN at one k-point, without spin, then relaxed each glass's atoms and volume at 0 K. So fast a quench leaves more disorder than a real glass has, and the composition may really crystallise or unmix.", "cells": 6, "density": {"method": "The volume that VASP's r²SCAN gave after the learned potential's quench.", "known_error": "Against 31 measured amorphous metals it was 3% high on average, and its root-mean-square error in a change was 9%.", "g_per_cm3": 11.1}, "resistivity": {"method": "Calculated by the Kubo–Greenwood formula, in r²SCAN without spin, by our plane-wave PAW DFT code, at 500 eV on a shifted 3×3×3 mesh. The formula's delta function is broadened to a half-width of 0.1 eV at 1/e of its height. The cells' conductivities are averaged over the axes and then over the cells. The structure is VASP's relaxed one, with no thermal motion, so the temperature enters only by the Fermi function. Spin–orbit coupling, localisation beyond the cell, and a real sample's impurities, voids and surfaces are left out.", "known_error": "It narrowly missed our bar on 93 measured amorphous metals with under 40% of Mn, Fe and Co. It was about 10% low on average, and the root-mean-square error of the logarithm was 26% (32% among films), against 53% for one constant. By a split made afterwards, the 71 that are based on transition metals give 21% against 28%, with 83% of clearly different pairs in the right order, where our bar is 85%. All ten that measure over 300 µΩ cm came out at 0.4 to 0.7 of that. Only one of the 93 held nitrogen, and none was a boride or phosphide of an early transition metal.", "numerical_tests": "In tests on other cells, a 4×4×4 mesh moved seven resistivities by −2 to +7%. In PBEsol, 200 atoms moved three glasses' by about 1%, and raised a better conductor's by 19%. Our own sum on VASP's matrix elements agreed within 3% in three cells, in r²SCAN and PBEsol.", "cautions": ["Some of these results are doubtful; see the notes after them."], "at_300_k_microohm_cm": 172.0, "its_standard_error_over_the_cells": 3.0, "by_cell_microohm_cm": {"1": 167.0, "2": 180.0, "3": 169.0, "4": 179.0, "5": 174.0, "6": 164.0}, "at_other_broadenings_microohm_cm": {"0.05 eV": 180.0, "0.2 eV": 166.0, "0.4 eV": 159.0}, "notes_on_the_results": {"cautions": ["In cells 2, 5 and 6, the program found no broadening at which the conductivity is level at 300 K.", "Among the checked alloys that were calculated at 100 to 200 µΩ cm, one constant did as well as this method (22%), so a small difference from another such alloy may not be real."]}}, "thermal_conductivity": {"method": "The electrons' part is from the same Kubo–Greenwood sums, in r²SCAN without spin, by our plane-wave PAW DFT code. The vibrations' part is by the harmonic theory of Allen and Feldman, in r²SCAN without spin, by our plane-wave PAW DFT code. That relaxed the atoms of cells 1 and 2 again, and found the force constants by perturbation theory, at 500 eV and Γ with the levels smeared by 0.2 eV. They were interpolated to 4×4×4 wavevectors, and the theory's delta function was given a standard deviation of 0.54 to 0.55 meV. The structure is frozen at every temperature. Anharmonicity and the long free paths of sound waves are left out.", "known_error": "It failed our check on 17 totals from laboratories, with a root-mean-square error of the logarithm of 44%, against 42% for a guess from one resistivity for all. Without one paper's three Fe–Sn films, whose values are indirect, those are 27 and 39%. By a split made afterwards, the seven non-magnetic ones, all bulk glasses of Zr or Pd, give 9 and 15%, but are too few to judge by. The electrons' part has the resistivity's error. In five non-magnetic glasses the vibrations' part was 0.4 to 0.8 of what the measured total leaves after the Wiedemann–Franz law. Only room temperature was compared.", "total_at_300_k_w_per_m_k": 4.75, "electrons_part_at_300_k_w_per_m_k": 4.31, "their_lorenz_number_v2_per_k2": 2.47e-08, "vibrations_part_at_300_k_w_per_m_k": 0.44, "total_by_temperature_w_per_m_k": {"100 K": 1.78, "150 K": 2.53, "200 K": 3.27, "250 K": 4.01, "300 K": 4.75, "400 K": 6.25, "500 K": 7.78, "600 K": 9.32}}, "thermopower": {"method": "The same Kubo–Greenwood sums, in r²SCAN without spin, by our plane-wave PAW DFT code.", "known_error": "It isn't converged in the mesh or the broadening, and halving or doubling that flipped its sign in about a third of 270 alloys. In three papers' nine glasses, eight of them based on Ca or Ga, its sign was right, and its root-mean-square error was 4 µV/K, against 6 for guessing zero. It didn't follow their changes with composition.", "at_300_k_microvolt_per_k": 4.2, "its_standard_error_over_the_cells": 1.0, "at_other_broadenings_microvolt_per_k": {"0.05 eV": 5.9, "0.2 eV": 2.4}}, "density_of_states": {"method": "Our sums over the same levels, in r²SCAN without spin, by our plane-wave PAW DFT code, each broadened by exp(−x²/s²) with s = 0.15 eV, and counting both spins.", "known_error": "It wasn't checked against measurements. A measured Sommerfeld coefficient is larger than the bare one, by the electrons' coupling to vibrations and spins.", "at_the_fermi_level_per_ev_and_atom": 0.83, "bare_sommerfeld_coefficient_mj_per_k2_and_mole_of_atoms": 1.9, "by_depth_below_the_fermi_level_per_ev_and_atom": {"0.5 eV": 1.02, "1 eV": 1.12, "1.5 eV": 1.07, "2 eV": 0.95, "2.5 eV": 0.79, "3 eV": 0.64, "3.5 eV": 0.54, "4 eV": 0.46, "4.5 eV": 0.38, "5 eV": 0.27, "5.5 eV": 0.19, "6 eV": 0.11, "6.5 eV": 0.06, "7 eV": 0.05, "7.5 eV": 0.17, "8 eV": 0.16}}, "thermodynamics": {"method": "Our harmonic sums over the modes of cells 1 and 2, in r²SCAN without spin, by our plane-wave PAW DFT code, at constant volume and with no part for electrons or spins.", "known_error": "They weren't checked against measurements. They leave out anharmonicity, expansion, the glass transition and the configurational entropy.", "heat_capacity_j_per_g_k": {"100 K": 0.132, "150 K": 0.167, "200 K": 0.187, "250 K": 0.2, "300 K": 0.208, "400 K": 0.218, "500 K": 0.223, "600 K": 0.226}, "vibrational_entropy_at_300_k_j_per_k_and_mole_of_atoms": 31.4, "zero_point_energy_mev_per_atom": 40.2}, "run_times": ["r²SCAN ground state and Kubo–Greenwood sums in our DFT code, 6 runs (100 atoms): 229 to 301 s each on 16 vCPUs (AMD EPYC).", "r²SCAN relaxation, perturbation theory and Allen–Feldman sums in our DFT code, 2 runs (100 atoms): 671 to 721 s each on 16 vCPUs (AMD EPYC)."]}